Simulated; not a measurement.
{"formula": "La5Ni2Te", "space_group": "I4/mcm", "property": "optical response and colour of a metal", "method": {"name": "r²SCAN", "program": "dft", "known_error": "In our tests on 21 metals, its reflectance near 633 nm missed the measured one by 4 percentage points in the median, but by 19 to 28 in copper, TiN and AuAl₂, and in an earlier test by 38 in VN."}, "notes": ["The spectrum is that of independent particles, without local fields or spin–orbit coupling. The free electrons' damping isn't calculated, but taken as 0.1 eV. The transitions between bands are smeared by 0.1 eV, and their lifetimes, which would smooth peaks and dips, are left out.", "A reflectance is a flat surface's at normal incidence, and the colour is that of its mirror reflection in daylight. They and ε are means over polarisations. The film is free-standing and has that mean ε, and the sunlight is AM1.5G. The sphere is far smaller than the wavelength, and a value for a range is a mean over photon energy.", "r²SCAN misplaces the f levels of La, so the transitions from or to them are unreliable.", "The lowest plasmon is taken as the first energy at which ε₁ rises through zero with an ε₂ under 2, or under 5 if that zero is sharp. The strongest peak of energy loss can lie far higher. Over 8 eV ε₁ often grazes zero, so the plasmon can be many eV wide, and another zero could have counted. Its energy hasn't been tested against measurement."], "caution": "The crystal's structure or ground state is in some doubt; see the notes after the results.", "values": {"unscreened_plasma_energy_of_free_electrons_eV": 2.15, "least_unscreened_plasma_energy_over_polarisations_eV": 2.05, "polarisation_of_plasmon_and_onset": "none, as they are those of the mean ε", "lowest_plasmon_eV": 10.98, "interband_onset_eV": null, "reflectance_percent": {"450 nm": 49, "550 nm": 52, "633 nm": 51, "650 nm": 51}, "permittivity_at_633_nm": {"ε1": -1.2, "ε2": 15}, "interband_ε2": {"0.5 eV": 90, "0.75 eV": 52, "1 eV": 38, "1.25 eV": 32, "1.5 eV": 21, "2 eV": 15, "3 eV": 9.9, "5 eV": 7.3}, "plasmonic_quality_−ε1/ε2_at_633_nm": 0.08, "colour_CIELAB": {"L*": 77, "a*": -3, "b*": 3, "C*": 4}, "sunlight_absorbed_by_an_opaque_piece_percent": 41, "daylight_through_a_10_nm_film_percent": 29, "width_of_hyperbolic_range_eV": 0.0, "absorption_of_a_small_sphere_in_water_um2_per_um3": {"400 to 700 nm": 21, "700 to 1350 nm": 5.9}, "mean_interband_ε2_from_800_to_2500_nm": 43}, "structure": {"cell": {"a": 8.121, "c": 13.766}, "sites": [["La", "4c", 0, 0, 0], ["La", "16l", 0.147, 0.647, 0.1343], ["Ni", "8h", 0.3365, 0.8365, 0], ["Te", "4a", 0, 0, 0.25]], "relaxed_in": "r²SCAN", "starting_structure": "a calculated one from the Alexandria database"}, "ground_state": {"method": "r²SCAN", "program": "dft", "energy_above_hull_meV_per_atom": 57, "magnetic_order": "none", "kind_of_order_is_decided_in_this_method": false}, "notes_on_the_results": {"notes": ["The free electrons' plasma energy is 2.15 eV (2.2 across c and 2.0 along c). With the transitions between bands, the lowest plasmon lies at 10.98 eV, where the mean ε₁ rises through zero and ε₂, with the free electrons' part, is 0.90.", "The mean ε₂ of the transitions between bands is already over 1 at 0.3 eV, the lowest energy that is looked at, so no onset is given. A clear window, in which it stays under 1 just above the plasmon, is looked for only where the plasmon lies under 5 eV.", "The absorption of a small sphere of it in water has no strong, clear peak between 0.5 and 5 eV, but rises to 71 μm² per μm³ by 5 eV. The sphere's plasmon needs ε₁ near −3.5 and a small ε₂.", "From 3.79 eV to 4.24 eV, ε₁ is negative for one polarisation and positive for another. But to count as hyperbolic it has to be larger in size than ε₂ in both, and no such range is 0.05 eV wide. Within that stretch it comes nearest at 4.00 eV, where ε is −1.9 + 8.1i across c and 0.71 + 8.4i along c.", "The remaining notes are on the crystal's structure and ground state.", "The magnetic order is undecided, since the lowest states are too close to rank with confidence."]}, "run_times": {"this_property": ["r²SCAN single point with independent-particle optics (16 atoms, 128 k-points, 372 bands, k·p interpolation between the k-points): 7.9 min on 4 vCPUs (Intel Xeon)."]}}